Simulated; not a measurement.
{"formula": "In2BiSb", "space_group": "I-42d", "property": "band gap", "method": {"name": "HSE06, without phonons or spin–orbit coupling, but for the values that name the coupling", "program": "dft", "known_error": "In our tests HSE06 closed several narrow gaps, of up to 0.3 eV, and an optical one of 0.75 eV. A zero can also be false where the real crystal has a lower symmetry."}, "caution": "The crystal's structure or ground state is in some doubt; see the notes after the results.", "structure": {"cell": {"a": 6.619, "c": 13.223}, "sites": [["In", "8d", 0.2589, 0.25, 0.125], ["Bi", "4a", 0, 0, 0], ["Sb", "4b", 0, 0, 0.5]], "relaxed_in": "r²SCAN+rVV10", "starting_structure": "a calculated one from the Alexandria database"}, "values": {"band_gap_eV": 0.0, "band_gap_with_spin_orbit_eV": 0.0}, "ground_state": {"method": "r²SCAN+rVV10", "program": "dft", "energy_above_hull_meV_per_atom": 2, "band_gap_eV": 0.0, "band_gap_with_spin_orbit_eV": 0.0, "magnetic_order": "none"}, "notes_on_the_results": {"notes": ["The bands touch, cross or nearly do, so any gap is under 0.05 eV.", "The band edges aren't followed once the gap has closed, so how far the bands overlap or have crossed is unknown.", "When HSE06 is made self-consistent with spin–orbit coupling, any gap is still under 0.05 eV.", "The remaining notes are on the crystal's structure and ground state.", "The ground state's bands, in r²SCAN+rVV10, touch or overlap only slightly, and that functional can close a real gap."]}, "run_times": {"this_property": ["HSE06 single point with band energies (8 atoms, 75 k-points, bands at 4 k-points): 1.7 min on 16 vCPUs (AMD EPYC).", "HSE06+SOC single point with band energies (8 atoms, 75 k-points, bands at 2 k-points): 6.5 min on 32 vCPUs (AMD EPYC).", "Together these used 3.9 vCPU-hours."]}}